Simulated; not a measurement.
{"formula": "Co2FeGeO6", "space_group": "R3", "property": "Bader charges", "method": {"name": "r²SCAN+U (U = 2.3 eV on Co and 2.5 eV on Fe), with Bader's analysis of the density", "program": "our DFT code", "known_error": "In our tests on over 100 crystals, our DFT code's and VASP's mean charges of an element differed by 0.01 e in the median, and by about 0.3 e at most, in perchlorates, where our DFT code's match a calculation with all the electrons."}, "notes": ["Sites are numbered by element in the order of the structure's list, and are given only where an element's atoms differ by 0.05 e or more.", "A Bader charge is not an oxidation state: in a salt it's usually smaller, and in an alloy it also counts how the atoms share the space.", "Our own script averages the atoms' charges, and gives any maximum of the density on a bond between two like atoms of a non-metal or metalloid to those atoms.", "The remaining notes are on the crystal's structure and ground state.", "In our tests on oxides, the gap in r²SCAN with a U missed measured ones by 0.5 eV on average, and was about as often too wide as too narrow.", "r²SCAN+U can choose the wrong magnetic order, or give one to a crystal that really has none."], "structure": {"cell": {"a": 4.945, "c": 13.596}, "sites": [["Co", "3a", 0, 0, 0], ["Co", "3a", 0, 0, 0.4787], ["Fe", "3a", 0, 0, 0.2016], ["Ge", "3a", 0, 0, 0.6863], ["O", "9b", 0.0085, 0.6972, 0.5975], ["O", "9b", 0.0465, 0.3499, 0.7534]], "relaxed_in": "r²SCAN+U (U = 2.3 eV on Co and 2.5 eV on Fe)", "starting_structure": "a calculated one from the Alexandria database"}, "values": {"mean_charges_e": {"Co": 1.47, "Fe": 1.93, "Ge": 2.52, "O": -1.23}, "charges_of_unlike_sites_e": {"Co1": 1.52, "Co2": 1.41}, "mean_basin_volumes_Å3": {"Co": 8.1, "Fe": 7.8, "Ge": 6.1, "O": 11.0}}, "ground_state": {"method": "r²SCAN+U", "program": "our DFT code", "energy_above_hull_meV_per_atom": 41, "magnetic_order": "antiferromagnetic"}, "run_times": {"this_property": ["Our DFT code, r²SCAN+U single point with Bader charges (20 atoms, 256 k-points, spin-polarised): 36 s on 16 vCPUs (AMD EPYC)."]}}